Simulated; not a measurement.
{"step": "CpH* → (Cp)* + H*", "abbreviations": {"CpH": "cyclopentadiene, C5H6", "Cp": "cyclopentadienyl, C5H5"}, "face": "θ-CuAl₂(101)", "about": "Part of a network of reactions for the thermal atomic layer deposition of CuAl2 on itself. The slab was cut from the crystal at rev-vdW-DF2's lattice (a = 6.044, c = 4.870 Å), and is 6.3 Å thick, with its lowest 42% of atoms held and Al and Cu outermost. In rev-vdW-DF2 its surface energy is 20% above that of the lowest face that was tried, (001), at chemical potentials midway between those of the film's equilibria with its two neighbouring solids. In rev-vdW-DF2's tests of this slab with Cl, CO and an adatom, a finer k-mesh than the energies' moved an energy of adsorption by up to 0.03 eV (2.5%), a wider cell (where the site was the same) by 0.01 eV (1.1%), and more held layers by 0.11 eV (10.4%), where the percentages are of those energies' mean size. By rev-vdW-DF2's static energies this ending would take up more Al even at the film's Al-poor limit, so a lone fragment here binds to a face that would probably be partly covered. The film is taken to be this form of the crystal, though it may grow in another, or be amorphous.", "method": "Plane-wave PAW DFT in our DFT code. rev-vdW-DF2 made the structures and vibrations, from starts that learned potentials proposed, and r²SCAN+rVV10, optB88-vdW and RPBE are single points on those structures. optB88-vdW is close kin to rev-vdW-DF2, so their agreement shows little, and RPBE has no dispersion, so it binds large fragments too weakly. A star marks what is adsorbed. Each fragment is alone in its cell on a clean face, where a film that grows is crowded and rough. Energies are electronic, with no zero-point energy unless they say so. The slab is Al48Cu24, with its lowest 30 atoms held, in a cell of 1.41 nm² by 22.5 Å, with a dipole correction. Its k-mesh is 2×2 shifted for structures and 3×3 shifted for energies, which are extrapolated from a Gaussian smearing of 0.2 eV. Each energy had a search for lower electronic states. rev-vdW-DF2's also tested for a magnet, and the other methods have spin only where it found one. Wavenumbers are with the slab held still, so by the reduced mass the stretch of a bond to one of its atoms is too low, by up to about half where that atom is much the lighter. Reactants and products are each at their lowest found, and apart, from runs that aren't among those timed here. Free molecules and solids were relaxed in rev-vdW-DF2 too, in cells and meshes of their own, and each method has one cutoff for them and the slab. Atoms count as bonded within 1.22 times the sum of their covalent radii plus 0.1 Å, and hollows of different stacking aren't told apart.", "search": "The learned potential PET-MAD began 18 scans and 40 guesses with the bonds half made, and refined the lowest, which it also tried at 24 other places. Another learned potential climbed from 32 copies of the lowest tops. DFT tried 4 of the lowest paths, and a lower one may exist. Moves between sites and conformers are taken to be faster than the step. One calculator jumped between all these structures, which is the likely cause of any warning on its trajectory's energy.", "known_errors": ["Against 15 barriers of small molecules on Ru, Rh, Ir and NiAl, derived from measurements (three are those of functionals that match molecular beams, one of them RPBE), the mean absolute error was 0.41 eV (46% of the mean size) in rev-vdW-DF2, 0.50 (55%) in r²SCAN+rVV10, 0.35 (39%) in optB88-vdW and 0.16 (18%) in RPBE. On average rev-vdW-DF2 put the 7 from the gas 0.56 eV (77%) too low, the 5 splittings on the surface 0.29 eV (31%) too low and the 3 recombinations 0.28 eV (22%) too high. In rev-vdW-DF2, 29 differences between them of over 0.2 eV (0.87 on average) were 58% off, and 86% had the right sign. So rev-vdW-DF2 missed our pass mark (0.2 eV and 25%, with differences under 50% off and 85% right in sign). RPBE met it. Trends between faces are barely tested. No measured case had a halogen, a precursor or a large ligand, or was on Mo or a silicide.", "A random 162 steps were searched again on PET-MAD alone, about three times as hard and from another seed. In rev-vdW-DF2 its top was over 0.1 eV lower (about 14% of a typical barrier) in 24, and that much higher in 11. Only 10 of the lower ones were converged saddles that lead to the products, and those were at most 0.5 eV lower.", "As a test of the program alone, VASP made r²SCAN+rVV10 single points on the same structures for 1099 steps of smaller fragments without spin. Its barriers differed from our DFT code's by a mean 0.004 eV (0.6% of their mean size), and by at most 0.03."], "outcome": "The top is a saddle that was converged on DFT's forces, with a negative curvature along its mode. DFT relaxations from its two sides gave the structures before and after it. Those could stop at 0.05 eV/Å, so either may be a shelf and no true minimum.", "top_above_the_reactants_eV": {"rev-vdW-DF2": 0.56, "r²SCAN+rVV10": 0.66, "optB88-vdW": 0.57, "RPBE": 0.35, "range": "0.31 eV, 58% of their mean size (0.10 eV without RPBE)"}, "top_above_the_free_molecule_eV": {"rev-vdW-DF2": -0.13, "r²SCAN+rVV10": -0.27, "optB88-vdW": -0.12, "RPBE": 0.7, "range": "0.97 eV, 318% of their mean size (0.15 eV without RPBE)", "signs": "differ, but only by RPBE's"}, "reaction_energy_eV": {"rev-vdW-DF2": -0.37, "r²SCAN+rVV10": -0.47, "optB88-vdW": -0.37, "RPBE": -0.43, "range": "0.10 eV, 24% of their mean size (0.10 eV without RPBE)", "signs": "agree"}, "rates": {"about": "By transition-state theory, at kT/h over the highest in free energy of the top and the two sides, with no tunnelling, diffusion or count of equivalent paths. Where two fragments meet, a constant is per site, and is to be multiplied by both coverages. The adsorbate's atoms vibrate harmonically on a rigid slab, with imaginary modes and those under 50 cm⁻¹ raised to that, which understates the entropy of what is loosely bound.", "°C": [200, 300, 400], "forward": {"rev-vdW-DF2_zero_point_change_to_the_top_eV": -0.18, "rev-vdW-DF2_prefactor_over_the_top_at_300_°C_per_s": "1.4e+14", "log10_rate_constant_per_s": {"rev-vdW-DF2": [10.0, 10.9, 11.5], "r²SCAN+rVV10": [8.9, 9.9, 10.6], "optB88-vdW": [9.9, 10.7, 11.3], "RPBE": [12.2, 12.6, 13.0], "range": [3.3, 2.7, 2.4], "range_without_RPBE": [1.1, 1.0, 0.9]}}, "backward": {"rev-vdW-DF2_zero_point_change_to_the_top_eV": -0.06, "rev-vdW-DF2_prefactor_over_the_top_at_300_°C_per_s": "1.1e+13", "log10_rate_constant_per_s": {"rev-vdW-DF2": [3.8, 5.4, 6.6], "r²SCAN+rVV10": [1.6, 3.6, 5.1], "optB88-vdW": [3.6, 5.3, 6.5], "RPBE": [5.2, 6.7, 7.7], "range": [3.6, 3.1, 2.6], "range_without_RPBE": [2.2, 1.8, 1.5]}}, "from_the_gas": {"about": "Of an ideal gas that is trapped at every collision, and then either leaves or takes this step, on 15 sites a nm².", "collisions_per_site_and_s_at_10_Pa": [9900.0, 9000.0, 8300.0], "log10_chance_per_collision": {"rev-vdW-DF2": [-1.2, -1.5, -1.7], "r²SCAN+rVV10": [-0.2, -0.4, -0.7], "optB88-vdW": [-1.3, -1.6, -1.8], "RPBE": [-10.1, -8.8, -7.9], "range": [9.9, 8.4, 7.2], "range_without_RPBE": [1.1, 1.2, 1.1]}}}, "in_rev-vdW-DF2": {"apart": {"CpH*": "C to 1 Cu (×2); C to 1 Al (×2)", "(Cp)*": "C to 1 Al; C to 1 Cu", "H*": "H to 1 Al and 1 Cu"}, "along_the_path": {"before": {"eV_against_the_top_on_the_structures_mesh": -0.33, "parting_C7–H8_Å": 1.11, "bonded": "no bond to the slab"}, "top": {"eV_against_the_top_on_the_structures_mesh": 0.0, "parting_C7–H8_Å": 1.49, "bonded": "C to 1 Al (×2); H to 1 Cu"}, "after": {"eV_against_the_top_on_the_structures_mesh": -0.49, "parting_C7–H8_Å": 2.77, "bonded": "C to 1 Al; H to 1 Al and 1 Cu"}}, "at_the_top": {"bonds_to_the_slab_Å": {"C1–Al(s)": [2.32], "C3–Al(s)": [2.54], "H8–Cu(s)": [1.71]}, "own_bonds_Å": {"C1–C3": 1.47, "C3–C5": 1.38, "C5–C7": 1.45, "C1–C10": 1.4, "C7–C10": 1.43}, "bader_charge_e": -0.42, "bader_charges_e": {"C1": -0.33, "C3": -0.17, "C5": -0.04, "C7": -0.08, "C10": -0.04}, "work_function_eV": {"clean": 4.6, "with_it": 4.34}, "d_band_centre_of_the_bonded_atoms_when_clean_eV": -3.3, "largest_move_of_a_slab_atom_Å": 0.11, "wavenumbers_cm-1": "697i 42 58 76 139 183 291 530 536 660 676 755 810 818 838 862 870 960 1008 1021 1050 1068 1110 1242 1329 1349 1422 1464 3090 3104 3110 3127 3132", "structure_Å": "C1 0.00 0.00 2.28; H2 0.29 -1.05 2.22; C3 0.93 1.13 2.28; H4 2.00 1.06 2.09; C5 0.24 2.26 2.68; H6 0.64 3.27 2.73; C7 -1.15 1.90 2.82; H8 -1.50 2.18 1.39; H9 -1.91 2.53 3.29; C10 -1.24 0.48 2.72; H11 -2.15 -0.11 2.82; Al(s) -0.12 0.57 0.04; Cu(s) -1.77 2.35 -0.29"}}, "notes": ["In RPBE the reactant lies above the free molecule at this structure, so that method's rates here mean little.", "No barrier was sought between the gas and its adsorbed state."], "run_times": ["a search for a fragment's poses with the learned potential PET-MAD (83 atoms): 490 s on 16 vCPUs (AMD EPYC).", "a search for a step's saddles with the learned potential PET-MAD (83 atoms): 951 s on 16 vCPUs (Intel Xeon).", "rev-vdW-DF2 search for a saddle and its ends in our DFT code, with the learned potential PET-MAD choosing the steps, 2 runs (83 atoms): 401 to 1,455 s each on 16 vCPUs (Intel Xeon).", "rev-vdW-DF2 relaxation of a slab in our DFT code (72 atoms): 53 s on 16 vCPUs (Intel Xeon).", "rev-vdW-DF2 single point on a slab in our DFT code, with a search for lower electronic states, 3 runs (72 to 83 atoms): 18 to 276 s each on 16 vCPUs (AMD EPYC, Intel Xeon).", "r²SCAN+rVV10 single point on a slab in our DFT code, with a search for lower electronic states, 2 runs (72 to 83 atoms): 111 to 152 s each on 16 vCPUs (AMD EPYC, Intel Xeon).", "optB88-vdW single point on a slab in our DFT code, with a search for lower electronic states, 2 runs (72 to 83 atoms): 28 to 60 s each on 16 vCPUs (AMD EPYC, Intel Xeon).", "RPBE single point on a slab in our DFT code, with a search for lower electronic states, 2 runs (72 to 83 atoms): 21 to 33 s each on 16 vCPUs (AMD EPYC).", "searches for saddles and their ends with a learned potential, and not DFT (83 atoms): 28 s on one shared H100.", "rev-vdW-DF2 force constants of an adsorbate by finite differences in our DFT code, 2 runs (83 atoms): 451 to 626 s each on 16 vCPUs (AMD EPYC, Intel Xeon)."]}